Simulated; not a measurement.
{"formula": "Sc8MnAl2", "space_group": "Immm", "property": "Bader charges", "method": {"name": "r²SCAN, with Bader's analysis of the density", "program": "our DFT code", "known_error": "In our tests on over 100 crystals, our DFT code's and VASP's mean charges of an element differed by 0.01 e in the median, and by about 0.3 e at most, in perchlorates, where our DFT code's match a calculation with all the electrons."}, "notes": ["A Bader charge is not an oxidation state: in a salt it's usually smaller, and in an alloy it also counts how the atoms share the space.", "Our own script averages the atoms' charges, and gives any maximum of the density on a bond between two like atoms of a non-metal or metalloid to those atoms.", "Electrons between the atoms, as in an electride, count as an atom's unless the density has a maximum there.", "The remaining notes are on the crystal's structure and ground state.", "r²SCAN can give a metal moments that are too large, or that the real one lacks, and can choose the wrong order."], "caution": "The crystal's structure or ground state is in some doubt; see the notes after the results.", "values": {"mean_charges_e": {"Sc": 1.05, "Mn": -3.2, "Al": -2.62}, "mean_basin_volumes_Å3": {"Sc": 15.4, "Mn": 38.3, "Al": 38.8}}, "structure": {"cell": {"a": 4.979, "b": 6.625, "c": 14.513}, "sites": [["Sc", "4g", 0, 0.2613, 0], ["Sc", "4i", 0, 0, 0.1845], ["Sc", "8l", 0, 0.2287, 0.3691], ["Mn", "2b", 0, 0.5, 0.5], ["Al", "4j", 0.5, 0, 0.313]], "relaxed_in": "r²SCAN", "starting_structure": "a calculated one from the Alexandria database"}, "ground_state": {"method": "r²SCAN", "program": "our DFT code", "energy_above_hull_meV_per_atom": 79, "magnetic_order": "ferrimagnetic", "kind_of_order_is_decided_in_this_method": false}, "notes_on_the_results": {"notes": ["The remaining notes are on the crystal's structure and ground state.", "The magnetic order is undecided, since the lowest states are too close to rank with confidence."]}, "run_times": {"this_property": ["Our DFT code, r²SCAN single point with Bader charges (11 atoms, 480 k-points, spin-polarised): 40 s on 16 vCPUs (AMD EPYC)."]}}